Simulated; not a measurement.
{"formula": "Tl3BiNp2O9", "space_group": "P-3m1", "property": "magnetic ordering temperature, exchange couplings and magnons", "method": {"name": "r²SCAN linear response, with a classical Monte Carlo", "program": "The DFT code and UppASD 6.0.2", "known_error": "Our tests had too few crystals with such spins to give its error."}, "notes": ["The spins are turned slightly, with all the electrons free to relax, and the energy is mapped on E = −Σ J e·e over pairs of unit vectors, so a positive J favours parallel spins.", "The response is on a k-mesh of 100 points, with 162 empty bands and a smearing of 0.05 eV.", "The response leaves out the U with which the crystal was relaxed.", "The Curie–Weiss temperature is much rougher than an ordering temperature, and can have the wrong sign where couplings compete.", "With the same couplings, quantum spins S would have mean-field and Curie–Weiss temperatures (S + 1)/S times as large as these classical ones.", "The remaining notes are on the crystal's structure and ground state.", "The ground state's moments on neptunium are the spins alone, without the orbital moments that spin–orbit coupling brings. The real moments on neptunium, and their order, may be quite different, or they may vanish.", "With spin–orbit coupling a gap in r²SCAN+U is usually too narrow, so it needn't be nearer the real one than the gap without.", "r²SCAN+U can choose the wrong magnetic order, or give one to a crystal that really has none."], "caution": "Some of these results are doubtful; see the notes after them.", "values": {"neel_temperature_K": null}, "structure": {"cell": {"a": 6.126, "c": 7.523}, "sites": [["Tl", "1a", 0, 0, 0], ["Tl", "2d", "1/3", "2/3", 0.3404], ["Bi", "1b", 0, 0, 0.5], ["Np", "2d", "1/3", "2/3", 0.8383], ["O", "3e", 0.5, 0, 0], ["O", "6i", 0.178, 0.822, 0.6836]], "relaxed_in": "r²SCAN+U (U = 1 eV on Np)", "starting_structure": "a calculated one from the Alexandria database"}, "ground_state": {"method": "r²SCAN+U", "program": "dft", "energy_above_hull_meV_per_atom": 37, "magnetic_order": "antiferromagnetic"}, "notes_on_the_results": {"notes": ["Because of the f moments of Np, none of the figures below is given as a value.", "In this calculation it is an insulator. Its spins are Np 1.04 μB, with what they induce around them. Spin–orbit coupling is left out, and the functional describes the f moments of Np badly, so what follows may be far from the truth.", "The chief couplings in meV, each with the first atom's number of such neighbours and how their spins lie: Np–Np −5.53 (3 at 4.29 Å, opposed), −0.28 (6 at 6.13 Å, parallel), −0.60 (3 at 6.20 Å, opposed), −1.56 (3 at 8.71 Å, opposed).", "All of one atom's couplings add up to: Np +20.6 meV. In such a sum each counts as positive where it favours this order. The model fades them out between 7 and 14 Å, and each sum is of the faded ones, though the chief couplings are given whole. In the model, parallel spins lie 23 meV per spin above this order, with the structure held.", "In the model this order is stable against every small turn, so no spiral, canting or other order lies lower.", "In a classical Monte Carlo (UppASD) it orders at 55 K, against 80 K in mean field. The Curie–Weiss temperature is −95 K for these classical spins.", "Magnons, by UppASD's linear spin-wave theory without anisotropy: their band is 38 meV wide, and long waves travel at 21 km/s.", "In our tests this response put near neighbours' couplings up to about 4 meV too far in favour of the order that it started from. With couplings as weak as these, that can decide whether the order is stable, and raise its temperature and its magnons' energies and speeds."]}, "run_times": {"this_property": ["r²SCAN single point (15 atoms, 72 k-points, spin-polarised, light settings): 53 s on 4 vCPUs (Intel Xeon).", "r²SCAN single point with exchange couplings (15 atoms, 100 k-points, spin-polarised): 78 s on 16 vCPUs (AMD EPYC).", "UppASD, classical Heisenberg Monte Carlo temperature scan with the model's ground state and spin waves (2 spins and 95 couplings per cell, supercells of some thousands of spins): 16 s on 16 vCPUs (Intel Xeon).", "Together these used 29 vCPU-minutes."]}}